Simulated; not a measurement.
{"formula": "MgPd2Au5", "space_group": "Pbam", "property": "relaxed structure and formation energy", "method": {"name": "r²SCAN", "program": "dft", "known_error": "On alloys and other crystals with few anions or none in our tests, it missed measured formation enthalpies by 0.05 eV per atom and volumes by 1.5% on average. Its competing phases and elements may have used any of our builds. Put on one zero, their energies agreed within 0.13 meV per atom in nine of ten, but about one magnetic run in fifty ended in another state."}, "notes": ["A learned potential took the relaxation's first steps, and DFT finished it. No distortion of lower symmetry was looked for, except any that an order of spins or orbitals brings, so the crystal may be unstable against one.", "The values with spin–orbit coupling rest on a further run, with no atom moved. All the others leave it out.", "The hull is built from a list of measured and predicted phases of these elements, in the same method. Most of those were relaxed by a learned potential and then loosely by DFT, which in a few left the potential's cell as it was.", "In our tests the cohesive energies of 22 transition metals missed by 0.4 eV per atom on average, and a compound carries its elements' errors in proportion.", "The states at the Fermi level are averaged over about 0.1 eV.", "A label such as Au1 counts that element's sites, in the structure's order.", "The formation energy is relative to hcp Mg, fcc Pd (ferromagnetic in r²SCAN, unlike the real metal; the moments lower that metal by about 10 meV per Pd atom) and fcc Au.", "Our list of phases has no other structure of this formula, so none was compared."], "structure": {"cell": {"a": 5.74, "b": 11.488, "c": 4.046}, "sites": [["Mg", "2a", 0, 0, 0], ["Pd", "4h", 0.2507, 0.123, 0.5], ["Au", "2c", 0, 0.5, 0], ["Au", "4g", 0.0029, 0.2451, 0], ["Au", "4h", 0.2473, 0.877, 0.5]], "relaxed_in": "r²SCAN", "before_relaxation": {"source": "a calculated one from the Open Quantum Materials Database", "space_group": "Pbam", "cell": {"a": 5.798, "b": 11.585, "c": 4.088}, "sites": [["Mg", "2a", 0, 0, 0], ["Pd", "4h", 0.25, 0.1232, 0.5], ["Au", "2c", 0, 0.5, 0], ["Au", "4g", 0.0024, 0.2455, 0], ["Au", "4h", 0.2467, 0.877, 0.5]]}}, "values": {"formation_energy_eV_per_atom": -0.318, "energy_above_hull_meV_per_atom": 0, "cohesive_energy_eV_per_atom": 3.7, "band_gap_eV": 0.0, "states_at_fermi_level_per_eV_per_atom": 0.22, "unenhanced_sommerfeld_coefficient_mJ_per_K2_per_mol_of_atoms": 0.53, "density_g_per_cm3": 15.21, "volume_Å3_per_atom": 16.67, "magnetic_order": "none", "formation_energy_with_spin_orbit_eV_per_atom": -0.322, "band_gap_with_spin_orbit_eV": 0.0, "states_at_fermi_level_with_spin_orbit_per_eV_per_atom": 0.24, "dimensions_of_bonding": 3, "is_polar": false, "nearest_neighbours_Å": {"Mg–Au": 2.82, "Pd–Au": 2.83}, "neighbours": {"Mg": "8 Au (2 at 2.82, 4 at 2.85 and 2 at 2.87 Å) and 4 Pd at 2.86 Å [cuboctahedron]", "Pd": "10 Au at 2.83 to 2.92 Å and 2 Mg at 2.86 Å [cuboctahedron]", "Au1": "4 Pd at 2.85 Å, 6 Au (4 at 2.86 and 2 at 2.93 Å) and 2 Mg at 2.87 Å [cuboctahedron]", "Au2": "1 Mg at 2.82 Å, 4 Pd (2 at 2.84 and 2 at 2.91 Å) and 7 Au at 2.85 to 2.93 Å [cuboctahedron]", "Au3": "4 Pd at 2.83 to 2.92 Å, 2 Mg at 2.85 Å and 6 Au (2 at 2.85, 2 at 2.86 and 2 at 2.91 Å) [cuboctahedron]"}, "lowest_mixture_of_other_formulas": [{"formula": "MgPdAu2", "space_group": "P4/mmm", "share_of_atoms": 0.5, "formation_energy_eV_per_atom": -0.536, "structure_is_from": "Alexandria"}, {"formula": "PdAu3", "space_group": "P4/mmm", "share_of_atoms": 0.5, "formation_energy_eV_per_atom": -0.094, "structure_is_by_analogy": true}], "energy_above_that_mixture_meV_per_atom": -3}, "notes_on_the_results": {"notes": ["The relaxed crystal is itself among the listed phases, one from OQMD.", "No lower state came from starting with parallel spins.", "Its electrons could fill whole bands, but these overlap the next by at least 1.83 eV."]}, "run_times": {"relaxation_and_ground_state": ["The learned potential PET-MAD, first guess at the structure, which DFT may not use (16 atoms): 18 s on 4 vCPUs (AMD EPYC).", "r²SCAN single point, 2 runs (16 atoms): 29 s (150 k-points, light settings) and 43 s (32 k-points, spin-polarised) on 4 vCPUs (Intel Xeon).", "r²SCAN single point, 3 runs (16 atoms): from 22 s (324 k-points) to 32 s (150 k-points, spin-polarised, light settings) on 16 vCPUs (Intel Xeon), summing to 77 s.", "r²SCAN relaxation, 2 runs (16 atoms): 34 s (140 k-points, 6 steps) and 53 s (324 k-points, 4 steps) on 16 vCPUs (Intel Xeon).", "r²SCAN single point with band energies (16 atoms, 180 k-points, bands at 170 k-points): 57 s on 16 vCPUs (Intel Xeon).", "r²SCAN single point with density of states (16 atoms, 64 k-points, 512-point k-mesh for the density of states): 24 s on 16 vCPUs (Intel Xeon).", "r²SCAN+SOC single point with density of states (16 atoms, 64 k-points, 512-point k-mesh for the density of states): 96 s on 16 vCPUs (Intel Xeon).", "Together these used 97 vCPU-minutes."]}}